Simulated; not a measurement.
{"formula": "Tl2BiP2S7", "space_group": "C2/c", "property": "relaxed structure and ground state", "method": {"name": "OFR2", "program": "VASP 6.6.1", "in_general": "The crystal is relaxed with density functional theory in VASP, a plane-wave PAW code, using OFR2, a meta-GGA functional that takes the density's Laplacian in place of the orbitals' kinetic energy, with spin. DFT starts from a learned potential's guess (PET-MAD or PET-OMat) where that lies near the starting structure, and from the starting structure too where the guess goes far. A few collinear magnetic orders are tried wherever a moment survives, and the relaxation keeps the starting symmetry unless such an order lowers it. All this is at 0 K, for perfectly ordered crystals, without zero-point energy, spin–orbit coupling, a Hubbard U or long-range dispersion forces. VASP gives the energies, forces and stresses, and our own optimiser moves the atoms and the cell, with the stress corrected for the finite cutoff. In our tests 14 of 17 magnets with up to four atoms gave a result, for 4 to 38 core-hours each, and most larger ones hadn't after three hours on 16 CPUs. Its stress missed its energy's slope by enough to move the volumes of elemental H, Mn and Fe by 4 to 5%, and its forces on Zr were noisy by up to 0.08 eV/Å. Two elements that it doesn't take here converged in it to energies that seem too low by over 0.1 eV per atom, and a compound could do the same.", "caveats": ["Spin–orbit coupling, which is left out, may narrow this gap. In our tests on 266 insulators with bismuth, pooled over methods from PBE and r²SCAN to hybrids and G₀W₀, it took 0.45 eV off the gap in the median, and up to 1.7.", "In our tests this functional took one or more elements, which it isn't run on, to energies that seem too low by over 0.1 eV per atom. A compound could do the same."]}, "structure": {"cell": {"a": 23.105, "b": 6.674, "c": 18.518, "beta": 120.59}, "sites": [["Tl", "8f", 0.0064, 0.0393, 0.3785], ["Tl", "8f", 0.1766, 0.495, 0.5258], ["Bi", "8f", 0.1625, 0.4429, 0.7455], ["P", "8f", 0.0491, 0.4698, 0.81], ["P", "8f", 0.1637, 0.0129, 0.1362], ["S", "8f", 0.0267, 0.4729, 0.9008], ["S", "8f", 0.0974, 0.2143, 0.8073], ["S", "8f", 0.099, 0.2242, 0.5855], ["S", "8f", 0.1012, 0.2874, 0.3061], ["S", "8f", 0.106, 0.2652, 0.1033], ["S", "8f", 0.2183, 0.0284, 0.7654], ["S", "8f", 0.2297, 0.0205, 0.0924]], "relaxed_in": "OFR2", "starting_structure": "a measured one from the Crystallography Open Database", "before_relaxation": {"space_group": "C2/c", "cell": {"a": 22.964, "b": 6.694, "c": 18.472, "beta": 121.2}, "sites": [["Tl", "8f", 0.011, 0.0234, 0.3864], ["Tl", "8f", 0.1819, 0.4988, 0.5269], ["Bi", "8f", 0.1605, 0.4558, 0.7454], ["P", "8f", 0.0488, 0.4824, 0.8112], ["P", "8f", 0.1624, 0.0021, 0.1348], ["S", "8f", 0.0242, 0.4837, 0.8996], ["S", "8f", 0.0985, 0.2295, 0.8104], ["S", "8f", 0.0986, 0.2356, 0.5827], ["S", "8f", 0.1015, 0.2754, 0.3088], ["S", "8f", 0.1048, 0.252, 0.0982], ["S", "8f", 0.2168, 0.0349, 0.7642], ["S", "8f", 0.2305, 0.0085, 0.0931]]}}, "values": {"volume_Å3_per_atom": 25.6, "density_g_per_cm3": 4.89, "formation_energy_eV_per_atom": -0.412, "band_gap_eV": 2.1, "least_direct_gap_eV": 2.18, "magnetic_order": "none"}, "measured": ["Measured at 175 K: a = 22.964 Å, b = 6.694 Å, c = 18.472 Å and β = 121.20° (McGuire et al., Chemistry of Materials, 2005; COD 4000519). The relaxed volume is 1.2% larger. In the measured cell, the relaxed fractional coordinates put every atom within 0.17 Å of its measured place."], "notes_on_the_results": {"notes": ["Relaxed Tl₂BiP₂S₇: space group C2/c, 48 atoms in the primitive cell, 25.60 Å³ per atom, 4.89 g/cm³", "Neighbours: Tl1 has 9 S at 3.16 to 3.53 Å [1 more S at 4.12 Å]. Tl2 has 5 S at 3.04 to 3.46 Å [1 more S at 3.65 Å]. Bi has 7 S at 2.77 to 2.99 Å. P1 has 3 S (1 at 2.00, 1 at 2.04 and 1 at 2.05 Å) and 1 P at 2.23 Å. P2 has 4 S at 2.04 to 2.08 Å. S1 has 1 P at 2.00 Å and 3 Tl (1 at 3.04, 1 at 3.28 and 1 at 3.45 Å). S2, S4 and S5 have 1 P at 2.04 to 2.05 Å, 1 Bi at 2.77 to 2.99 Å and 2 Tl at 3.11 to 3.51 Å. S3 has 1 P at 2.05 Å, 1 Bi at 2.94 Å and 3 Tl (1 at 3.12, 1 at 3.33 and 1 at 3.53 Å). S6 has 1 P at 2.08 Å, 2 Bi at 2.92 and 2.99 Å and 1 Tl at 3.37 Å. S7 has 1 P at 2.06 Å, 1 Bi at 2.77 Å (P–S–Bi 91°) and 1 Tl at 3.46 Å. The shortest Tl–P distance is 3.57 Å.", "DFT ends in this structure both from the starting structure and from a learned potential's guess.", "Formation energy: −0.412 eV per atom, from hcp Tl (space group P6_3/mmc), rhombohedral Bi (space group R-3m), black P (space group Cmce; measured enthalpies usually start from red P or else from white P, which lies higher) and orthorhombic S₈ (space group Fddd).", "Magnetism: no moments survive from a start with parallel spins.", "Band gap (OFR2): 2.10 eV, indirect, from a point near k = (0.61, 0.4, 0.04) to a point near k = (0.33, 0, −0.5). The least direct gap is 2.18 eV, at a point near k = (0.37, 0, −0.6). Spin–orbit coupling, which is left out, may narrow this gap. In our tests on 266 insulators with bismuth, pooled over methods from PBE and r²SCAN to hybrids and G₀W₀, it took 0.45 eV off the gap in the median, and up to 1.7. Here k is in the reciprocal axes of the conventional cell."]}, "run_times": {"this_calculation": ["The learned potential PET-MAD, first guess at the structure, which DFT may not use (48 atoms): 35 s on 4 vCPUs (AMD EPYC).", "VASP, OFR2 single point, 2 runs (48 atoms, 5 k-points, spin-polarised, light settings): 13 to 20 min each on 16 vCPUs (AMD EPYC).", "The learned potential PET-OMat, finite-difference Hessian to precondition DFT's relaxation, 3 runs (48 atoms): 17 s each on 4 vCPUs, summing to 51 s.", "VASP, OFR2 relaxation, 2 runs (48 atoms, 5 steps): 37 min (3 k-points) and 50 min (5 k-points) on 16 vCPUs.", "VASP, OFR2 relaxation (48 atoms, 24 k-points, 3 steps): 52 min on 32 vCPUs (AMD EPYC).", "VASP, OFR2 single point with band energies (48 atoms, 10 k-points, bands at 81 k-points): 57 min on 32 vCPUs (AMD EPYC).", "Together these used 90 vCPU-hours."]}}